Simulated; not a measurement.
{"formula": "AgZnAlF6", "space_group": "P-31c", "property": "Seebeck coefficient against doping and temperature", "of": {"carriers": "electrons"}, "method": {"name": "Boltzmann equation at a constant relaxation time, on HSE06's bands with spin–orbit coupling, as our own script fitted them to its levels and r²SCAN's", "program": "The DFT code and BoltzTraP2 26.3.1", "known_error": "In our only tests with gaps over 1 eV in r²SCAN, on three oxides and TiCoSb, whose gaps reach 2.2 eV, it fell short of all 14 measured coefficients, typically by a third. Our checks add no k-points between the lines that a note describes, so a value can occasionally be off by several times what they show, above all where many bands cross near an edge, as in a supercell."}, "notes": ["Each mass is that of one parabolic band with as many electrons and the same conductivity or Seebeck coefficient.", "The values without an axis are for grains of all orientations side by side.", "While one sign of carrier conducts, the coefficient depends on how the relaxation time changes with energy, and not on its length. The second set of values has scattering in proportion to the density of states, which in doped crystals missed measurements by more, nearly always falling short, and sometimes had the wrong sign.", "The highest power factor is sought among the dopings of 10¹⁷ to 10²¹ per cm³ that give the coefficient the carriers' own sign, and leave the Fermi level within 0.5 eV of the gap.", "Doping only moves the Fermi level in the static crystal's bands, which is crude at 10²¹ per cm³. Phonon drag and polarons are left out, and whether the crystal can be so doped or so heated isn't calculated.", "The remaining notes are on the crystal's structure and ground state.", "r²SCAN puts Cu's and Ag's filled d levels too high, so such a compound's gap is typically 1 to 2 eV too narrow, and can close."], "values": {"net_doping_per_cm3": [1e+18, 1e+19, 1e+20, 1e+21], "seebeck_coefficient_microvolt_per_K": {"300 K": [-415, -223, -74, null], "600 K": [-505, -309, -132, null], "900 K": [-558, -361, -175, null]}, "seebeck_coefficient_with_scattering_by_density_of_states_microvolt_per_K": {"300 K": [-371, -183, null, null], "600 K": [-459, -264, -97, null], "900 K": [-511, -314, -134, null]}, "seebeck_coefficient_by_axis_microvolt_per_K": {"a": {"300 K": [-415, -223, -74, null], "600 K": [-504, -308, -132, null], "900 K": [-558, -360, -175, null]}, "c": {"300 K": [null, null, null, null], "600 K": [-505, -309, -132, null], "900 K": [-558, -361, -176, null]}}, "conductivity_over_relaxation_time_1e18_per_ohm_m_s": {"300 K": [0.051, 0.51, 5.0, null], "600 K": [0.051, 0.51, 5.0, null], "900 K": [0.05, 0.5, 4.9, null]}, "conductivity_over_relaxation_time_by_axis_1e18_per_ohm_m_s": {"a": {"300 K": [0.052, 0.52, 5.1, null], "600 K": [0.051, 0.51, 5.0, null], "900 K": [0.05, 0.5, 4.9, null]}, "c": {"300 K": [null, null, 4.9, null], "600 K": [0.05, 0.5, 4.9, null], "900 K": [0.049, 0.49, 4.8, null]}}, "fermi_level_above_the_conduction_band_bottom_eV": {"300 K": [-0.06, 0.01, 0.14, null], "600 K": [-0.17, -0.05, 0.12, null], "900 K": [-0.31, -0.12, 0.1, null]}, "conductivity_mass_in_electron_masses": {"300 K": [0.55, 0.55, 0.56, null], "600 K": [0.56, 0.56, 0.57, null], "900 K": [0.57, 0.57, 0.57, null]}, "seebeck_mass_in_electron_masses": {"300 K": [0.54, 0.54, 0.55, null], "600 K": [0.55, 0.55, 0.55, null], "900 K": [0.55, 0.55, 0.55, null]}, "highest_power_factor_over_relaxation_time_1e10_W_per_m_K2_s": {"300 K": 3.1, "600 K": null, "900 K": 16}, "doping_at_that_power_factor_per_cm3": {"300 K": 3e+19, "600 K": null, "900 K": 2e+20}, "seebeck_coefficient_at_that_power_factor_microvolt_per_K": {"300 K": -133, "600 K": null, "900 K": -132}, "gap_of_these_bands_eV": 4.55}, "structure": {"cell": {"a": 5.159, "c": 10.248}, "sites": [["Ag", "2b", 0, 0, 0], ["Zn", "2c", "1/3", "2/3", 0.25], ["Al", "2d", "2/3", "1/3", 0.25], ["F", "12i", 0.0313, 0.3894, 0.6501]], "relaxed_in": "r²SCAN", "starting_structure": "a calculated one from the Alexandria database"}, "ground_state": {"method": "r²SCAN", "program": "dft", "energy_above_hull_meV_per_atom": 32, "magnetic_order": "none"}, "notes_on_the_results": {"notes": ["The bands are r²SCAN's, corrected by a fit to HSE06's own levels at 38 k-points. Near the edges the fit misses a point that is left out of it by about 1 meV, on average.", "The bands have a gap of 4.55 eV, against a gap of 2.95 eV in r²SCAN with spin–orbit coupling.", "Within 0.3 eV of their bottom, the conduction bands have minima at Γ (one valley).", "The sums count the calculated bands' states within 1.2 eV of the band edges, with BoltzTraP2's limit on the Fermi function's argument (fd._FD_XMAX) set to 60. For the second set, our script finds the mean squared velocity at each energy in bins of 0.005 meV, on up to eight randomly shifted k-meshes.", "BoltzTraP2 interpolated the bands from 150 k-points that symmetry leaves distinct, and misses further points near the edges by about 2 meV. The crystal's lattice planes lie up to 10.2 Å apart, so each k-point near a band edge was put on a line of 16 across the zone, at right angles to those planes. As a check, the sums were repeated with lines of half as many, and with a Fourier series that is smoother from one line to the next, each time with other random shifts. That changes the given tables of Seebeck coefficients and conductivities by 5% or less, with a coefficient's size taken as at least 86 μV/K and at most 500. Any that it changes by over 5%, or doesn't give, is null, as is an axis's coefficient wherever its conductivity is. So is any mass or power factor that rests on one, or itself changes by over 10%, or whose best doping isn't settled.", "A Seebeck coefficient is also null where the Fermi level would lie over 0.5 eV beyond the gap, which wasn't calculated."]}, "run_times": {"this_property": ["r²SCAN+SOC single point with band energies, 4 runs (18 atoms, 48 k-points): from 11 s (bands at 8 k-points) to 35 s (bands at 28 k-points) on 16 vCPUs (Intel Xeon), summing to 87 s.", "Gaussian-process model of a hybrid's correction to the bands, 3 runs: 1 s each on 4 vCPUs (Intel Xeon), summing to 3 s.", "HSE06+SOC single point with band energies, 4 runs (18 atoms, 32 k-points, light settings): from 3.1 min (bands at 6 k-points) to 3.4 min (bands at 9 k-points) on 32 vCPUs (Intel Xeon), summing to 13 min.", "r²SCAN+SOC single point with band energies, 2 runs (18 atoms, 48 k-points, bands at 56 k-points): 26 to 27 s each on 16 vCPUs (Intel Xeon).", "BoltzTraP2, band interpolation and Boltzmann transport, 3 runs (18 atoms, 12 bands): from 12 s (78 irreducible k-points) to 14 s (150 irreducible k-points) on 4 vCPUs (AMD EPYC), summing to 39 s.", "BoltzTraP2, band interpolation and search for valleys (18 atoms, 12 bands, 44 irreducible k-points): 2 s on 4 vCPUs (AMD EPYC).", "Together these used 7.6 vCPU-hours."]}}